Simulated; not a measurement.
{"formula": "Ba4SnGe", "space_group": "C2/c", "property": "Bader charges", "method": {"name": "r²SCAN, with Bader's analysis of the density", "program": "our DFT code", "known_error": "In our tests on over 100 crystals, our DFT code's and VASP's mean charges of an element differed by 0.01 e in the median, and by about 0.3 e at most, in perchlorates, where our DFT code's match a calculation with all the electrons."}, "notes": ["A Bader charge is not an oxidation state: in a salt it's usually smaller, and in an alloy it also counts how the atoms share the space.", "Our own script averages the atoms' charges, and gives any maximum of the density on a bond between two like atoms of a non-metal or metalloid to those atoms.", "Electrons between the atoms, as in an electride, count as an atom's unless the density has a maximum there.", "The values leave out spin–orbit coupling."], "caution": "The crystal's structure or ground state is in some doubt; see the notes after the results.", "structure": {"cell": {"a": 10.637, "b": 15.458, "c": 7.624, "beta": 120.4}, "sites": [["Ba", "8f", 0.1187, 0.1709, 0.078], ["Ba", "8f", 0.2056, 0.4397, 0.2877], ["Sn", "4e", 0, 0.6352, 0.25], ["Ge", "4e", 0, 0.0011, 0.25]], "relaxed_in": "r²SCAN", "starting_structure": "a calculated one from the Alexandria database"}, "values": {"mean_charges_e": {"Ba": 1.02, "Sn": -2.25, "Ge": -1.84}, "mean_basin_volumes_Å3": {"Ba": 39.1, "Sn": 69.8, "Ge": 44.0}}, "ground_state": {"method": "r²SCAN", "program": "our DFT code", "energy_above_hull_meV_per_atom": 82, "magnetic_order": "ferromagnetic", "kind_of_order_is_decided_in_this_method": false}, "notes_on_the_results": {"notes": ["The remaining notes are on the crystal's structure and ground state.", "The magnetic order is undecided, since a rougher run with opposed spins, which are slight within the atomic spheres, ended near or below parallel spins and wasn't followed up. DFT often gives a metal weak moments that the real one lacks, so this one's may not be real."]}, "run_times": {"this_property": ["Our DFT code, r²SCAN single point with Bader charges (12 atoms, 160 k-points, spin-polarised): 48 s on 16 vCPUs (AMD EPYC)."]}}